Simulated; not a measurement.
{"formula": "Zr3RhGa3Ge2", "space_group": "P-62m", "property": "plasma frequency and Fermi velocity", "method": {"name": "r²SCAN", "program": "The DFT code and BoltzTraP2 26.3.1", "known_error": "In our tests on 28 metals, its plasma frequencies missed the measured ones by 13% in the median and were mostly too high, most of all in the magnets Fe and FeSn, at 1.7 and 2.6 times the measured."}, "notes": ["BoltzTraP2 interpolated the bands from 126 irreducible k-points. The sums over the Fermi surface are at 300 K, without spin–orbit coupling. The plasma frequency is Drude's, unscreened. All electrons are taken to have one mean free path λ, which isn't calculated. Correlations that make electrons heavier are left out.", "These are the figures of the magnetic order that is given, and can change much with that order."], "caution": "The crystal's structure or ground state is in some doubt; see the notes after the results.", "structure": {"cell": {"a": 6.708, "c": 3.978}, "sites": [["Zr", "3f", 0.4203, 0, 0], ["Rh", "1a", 0, 0, 0], ["Ga", "3g", 0.7613, 0, 0.5], ["Ge", "2d", "1/3", "2/3", 0.5]], "relaxed_in": "r²SCAN", "starting_structure": "a calculated one from the Alexandria database"}, "values": {"plasma_frequency_eV": 2.84, "rms_fermi_velocity_1e5_m_per_s": 3.1, "resistivity_times_mean_free_path_1e-16_ohm_m2": 22.9, "lowest_plasma_frequency_eV": 2.2, "highest_plasma_frequency_eV": 3.11, "resistivity_times_mean_free_path_along_best_axis_1e-16_ohm_m2": 20.7, "resistivity_times_mean_free_path_along_worst_axis_1e-16_ohm_m2": 28.9, "spin_polarisation_of_current_percent": -3}, "ground_state": {"method": "r²SCAN", "program": "dft", "energy_above_hull_meV_per_atom": 101, "magnetic_order": "ferromagnetic", "kind_of_order_is_decided_in_this_method": false}, "notes_on_the_results": {"notes": ["The plasma frequency is 3.11 eV in the ab plane and 2.20 along c, with a root mean square of 2.84.", "The resistivity times λ is 20.7 × 10⁻¹⁶ Ω m² in the ab plane and 28.9 along c, with a harmonic mean of 22.9.", "The mean plasma frequency is 1.97 eV for the majority spin and 2.04 eV for the minority spin, which add in squares. In these sums the two spins have 0.31 and 0.25 states per eV and atom, with root-mean-square velocities of 2.89 and 3.34 × 10⁵ m/s. With one relaxation time, the current's spin polarisation is 3%, in favour of the minority spin.", "The remaining notes are on the crystal's structure and ground state.", "The magnetic order is undecided, since the lowest states are too close to rank with confidence. DFT often gives a metal weak moments that the real one lacks, so this one's may not be real."]}, "run_times": {"this_property": ["r²SCAN single point with band energies, 3 runs (9 atoms, 832 k-points, spin-polarised): from 18 s (bands at 56 k-points) to 44 s (bands at 320 k-points) on 16 vCPUs (AMD EPYC), summing to 85 s.", "BoltzTraP2, band interpolation and Boltzmann transport, 2 runs (9 atoms): 7 s (8 bands, 56 irreducible k-points) and 7 s (9 bands, 126 irreducible k-points) on 4 vCPUs (AMD EPYC).", "Together these used 24 vCPU-minutes."]}}